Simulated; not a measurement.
{"formula": "Pd8PtAs2", "space_group": "C2/m", "property": "electric field gradients and quadrupole couplings", "method": {"name": "r²SCAN", "program": "dft", "known_error": "In our tests on 74 crystals, 83 quadrupole couplings of various elements lay typically 10% from the measured ones, and within 25% four times in five, though small ones can be far off."}, "notes": ["The gradients are for atoms at rest. Vzz is the tensor's principal value of largest size. A coupling is the size of eQVzz/h, for the isotope's tabulated quadrupole moment Q (Stone, IAEA, INDC(NDS)-0833, 2021). A site's number counts its element's sites in the structure's order.", "Spin–orbit coupling is left out, which can move the gradients at and beside Pt. In our tests it moved some heavy elements' by next to nothing, and Bi's in Bi₂Se₃ by over half."], "caution": "Some of these results are doubtful; see the notes after them.", "structure": {"cell": {"a": 14.139, "b": 4.058, "c": 6.418, "beta": 114}, "sites": [["Pd", "4i", 0.0983, 0, 0.4716], ["Pd", "4i", 0.178, 0, 0.9455], ["Pd", "4i", 0.336, 0, 0.7522], ["Pd", "4i", 0.4615, 0, 0.2516], ["Pt", "2a", 0, 0, 0], ["As", "4i", 0.3067, 0, 0.3315]], "relaxed_in": "r²SCAN", "starting_structure": "a calculated one from the Alexandria database"}, "values": {"sites": {"Pd1": {"Vzz_1e21_V_per_m2": null}, "Pd2": {"Vzz_1e21_V_per_m2": null}, "Pd3": {"Vzz_1e21_V_per_m2": null}, "Pd4": {"Vzz_1e21_V_per_m2": null}, "Pt": {"Vzz_1e21_V_per_m2": null}, "As": {"Vzz_1e21_V_per_m2": -4.4, "asymmetry": 0.6, "Vzz_axis": "towards a neighbouring Pd", "isotope": "75As", "quadrupole_coupling_size_MHz": 33.1, "highest_NQR_line_MHz": 17.5}}}, "ground_state": {"method": "r²SCAN", "program": "dft", "energy_above_hull_meV_per_atom": 52, "magnetic_order": "none"}, "notes_on_the_results": {"notes": ["In 10²¹ V/m², Vzz comes out as −4.45 (asymmetry 0.73) at Pd1, +3.59 (asymmetry 0.07) at Pd2, +0.92 (asymmetry 0.98) at Pd3, +5.94 (asymmetry 0.48) at Pd4 and −3.9 (asymmetry 0.51) at Pt. That isn't given as a value, since it's what is left of large parts that cancel, on which our codes have disagreed.", "By Löwdin's projections, As's p orbital along the axis of Vzz holds 1.15 electrons, and the two across it 1.11 each on average. These counts move charge from anions to cations, so they compare only between sites with like neighbours, and to about 0.03 electron. In our tests an imbalance of under 0.2 electron followed the gradient poorly.", "Where the asymmetry is near 1, Vzz's sign and axis say little."]}, "run_times": {"this_property": ["r²SCAN single point with electric field gradients, 2 runs (11 atoms): 11 s (512 k-points) and 16 s (1,152 k-points) on 16 vCPUs (AMD EPYC).", "r²SCAN single point (11 atoms, 512 k-points): 31 s on 16 vCPUs (Intel Xeon).", "Together these used 15 vCPU-minutes."]}}